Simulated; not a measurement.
{"formula": "SrNpBr6", "space_group": "R-3", "property": "Mössbauer parameters", "of": {"nucleus": "237Np"}, "method": {"name": "r²SCAN", "program": "dft", "known_error": "In our tests its isomer shifts missed 6 measured ones by 6 mm/s on average, of a range of 92."}, "notes": ["The parameters are for atoms at rest. They are calculated with harder PAW data than usual. Velocities are for the γ ray of 59.54 keV. They are calculated without the U, on the structure and in the magnetic order that r²SCAN+U gave. The coupling is eQVzz, for the ground level's tabulated quadrupole moment Q of +3886 mb (Stone, IAEA, INDC(NDS)-0833, 2021).", "The isomer shift is against NpAl₂, from the density at the nucleus by a straight line that is fitted to the measured shifts of 6 sites. So few sites, of which only one is in a metal, make the known error itself unsure. The one of Np(VI) was missed by 16 mm/s when it was left out of the fit. We haven't compared this nucleus's calculated couplings with measured ones.", "Spin–orbit coupling is left out, which can move the gradients at and beside Np. In our tests it moved some heavy elements' by next to nothing, and Bi's in Bi₂Se₃ by over half.", "The gradients are those of the magnetic state, whose order, uneven filling of the orbitals or slight distortion can give a site a gradient or an asymmetry that the structure's symmetry forbids.", "The remaining notes are on the crystal's structure and ground state.", "The ground state's moments on neptunium are the spins alone, without the orbital moments that spin–orbit coupling brings. The real moments on neptunium, and their order, may be quite different, or they may vanish.", "r²SCAN+U can choose the wrong magnetic order, or give one to a crystal that really has none."], "caution": "The crystal's structure or ground state is in some doubt; see the notes after the results.", "values": {"sites": {"Np": {"isomer_shift_mm_per_s": -1, "quadrupole_coupling_mm_per_s": null}}}, "structure": {"cell": {"a": 7.127, "c": 19.957}, "sites": [["Sr", "3a", 0, 0, 0], ["Np", "3b", 0, 0, 0.5], ["Br", "18f", 0.0195, 0.3282, 0.4202]], "relaxed_in": "r²SCAN+U (U = 1 eV on Np)", "starting_structure": "a calculated one from the Alexandria database"}, "ground_state": {"method": "r²SCAN+U", "program": "dft", "energy_above_hull_meV_per_atom": 0, "magnetic_order": "ferromagnetic", "kind_of_order_is_decided_in_this_method": false}, "notes_on_the_results": {"notes": ["At Np the calculation gives a quadrupole coupling eQVzz of −1.59 mm/s, from Vzz = −0.81 along c and η = 0, with Vzz in 10²¹ V/m².", "No quadrupole coupling is given as a value, since the f shell may be partly filled, and this calculation can't be relied on for which of its orbitals are filled.", "No hyperfine field is given, since at Np it usually comes mostly from the 5f electrons' orbital moment, which needs spin–orbit coupling.", "The remaining notes are on the crystal's structure and ground state.", "The magnetic order is undecided, since the lowest states are too close to rank with confidence. The spins lie 7.1 Å or more apart and hardly couple, so they would be paramagnetic at all but the lowest temperatures.", "The gap depends on the order: in r²SCAN+U and on the same k-points, another state, with opposed spins and no net moment, has a gap that is 0.09 eV wider.", "The electrons with a U may settle in several states, and this is the lowest that a search found in this cell."]}, "run_times": {"this_property": ["r²SCAN single point, 2 runs (8 atoms, spin-polarised): 34 s (50 k-points) and 66 s (162 k-points) on 4 vCPUs (Intel Xeon).", "r²SCAN single point with electric field gradients (8 atoms, 162 k-points, spin-polarised, 800 eV cutoff): 3.5 min on 4 vCPUs (Intel Xeon).", "Together these used 21 vCPU-minutes."]}}